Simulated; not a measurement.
{"formula": "Pd6BP", "space_group": "P-31c", "property": "electric field gradients and quadrupole couplings", "method": {"name": "r²SCAN", "program": "dft", "known_error": "In our tests on 74 crystals, 83 quadrupole couplings of various elements lay typically 10% from the measured ones, and within 25% four times in five, though small ones can be far off."}, "notes": ["The gradients are for atoms at rest. Vzz is the tensor's principal value of largest size. A coupling is the size of eQVzz/h, for the isotope's tabulated quadrupole moment Q (Stone, IAEA, INDC(NDS)-0833, 2021)."], "caution": "Some of these results are doubtful; see the notes after them.", "values": {"sites": {"Pd": {"Vzz_1e21_V_per_m2": null}, "B": {"Vzz_1e21_V_per_m2": 0.16, "asymmetry": 0.0, "Vzz_axis": "along c", "isotope": "11B", "quadrupole_coupling_size_MHz": 0.157, "highest_NQR_line_MHz": 0.078}, "P": {"Vzz_1e21_V_per_m2": 1.27, "asymmetry": 0.0}}}, "structure": {"cell": {"a": 5.262, "c": 9.622}, "sites": [["Pd", "12i", 0.0356, 0.3462, 0.6206], ["B", "2b", 0, 0, 0], ["P", "2c", "1/3", "2/3", 0.25]], "relaxed_in": "r²SCAN", "starting_structure": "a calculated one from the Alexandria database"}, "ground_state": {"method": "r²SCAN", "program": "dft", "energy_above_hull_meV_per_atom": 35, "magnetic_order": "none"}, "notes_on_the_results": {"notes": ["In 10²¹ V/m², Vzz comes out as +4.79 (asymmetry 0.58) at Pd. That isn't given as a value, since it's what is left of large parts that cancel, on which our codes have disagreed.", "By Löwdin's projections, B's p orbital along the axis of Vzz holds 0.79 electrons, and the two across it 0.83 each on average. These counts move charge from anions to cations, so they compare only between sites with like neighbours, and to about 0.03 electron. In our tests an imbalance of under 0.2 electron followed the gradient poorly.", "At P, a coarser mesh of k-points may change the gradient by up to a quarter, or by 0.04 × 10²¹ V/m² where it is small."]}, "run_times": {"this_property": ["r²SCAN single point with electric field gradients, 2 runs (16 atoms): 11 s (500 k-points) and 16 s (1,008 k-points) on 16 vCPUs (Intel Xeon).", "r²SCAN single point (16 atoms, 500 k-points): 18 s on 16 vCPUs (Intel Xeon).", "Together these used 12 vCPU-minutes."]}}